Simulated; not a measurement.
{"formula": "Na3GeSe3", "space_group": "P2_1/c", "property": "refractive index and optical absorption", "method": {"name": "r²SCAN+rVV10 by independent particles, moved to HSE06's gap, without excitons, local fields, phonons or spin–orbit coupling", "program": "dft", "known_error": "In our tests on 54 crystals with direct gaps over 1.2 eV, it missed the refractive index measured below the gap by 3% on average, while Abbe numbers were about a quarter too high, and absorption near the edge was often only half the measured."}, "notes": ["The onsets share the error of HSE06's gap. In our tests on 150 semiconductors to which it gave 1 to 4 eV, HSE06 missed the measured gap by 0.3 eV on average, and was up to about 1 eV too narrow in ionic ones.", "Coordinates of k are in the reciprocal axes of the conventional cell.", "The remaining notes are on the crystal's structure and ground state.", "The gap in r²SCAN+rVV10 is typically 20 to 30% too narrow, by our tests."], "caution": "The crystal's structure or ground state is in some doubt; see the notes after the results.", "values": {"refractive_index_at_long_wavelengths": 2.23, "electronic_permittivity": 4.99, "refractive_index_at_589_nm": 2.39, "refractive_index_at_589_nm_by_polarisation": {"at 10° from a": 2.34, "nearly perpendicular to the ab plane": 2.41, "along b": 2.42}, "birefringence_at_long_wavelengths": 0.102, "birefringence_at_589_nm": 0.078, "abbe_number": 9.0, "onset_of_direct_absorption_at_1_per_μm_eV": 2.94, "onset_above_band_gap_eV": 0.03, "onset_of_direct_absorption_at_10_per_μm_eV": 3.16, "direct_absorption_at_589_nm_per_μm": 0, "efficiency_of_an_ideal_solar_cell_0.5_μm_thick_by_direct_absorption_percent": 5.2}, "structure": {"cell": {"a": 8.354, "b": 11.822, "c": 8.163, "beta": 119.55}, "sites": [["Na", "4e", 0.0028, 0.1632, 0.0216], ["Na", "4e", 0.2313, 0.063, 0.517], ["Na", "4e", 0.4656, 0.7241, 0.2088], ["Ge", "4e", 0.3407, 0.0092, 0.9635], ["Se", "4e", 0.161, 0.6211, 0.2253], ["Se", "4e", 0.2516, 0.1975, 0.8661], ["Se", "4e", 0.3335, 0.5316, 0.7411]], "relaxed_in": "r²SCAN+rVV10", "starting_structure": "a calculated one from the Materials Project"}, "ground_state": {"method": "r²SCAN+rVV10", "program": "dft", "energy_above_hull_meV_per_atom": 0, "magnetic_order": "none"}, "notes_on_the_results": {"notes": ["Every transition is moved up by 0.50 eV, which makes the least direct gap 2.94 eV, as in HSE06. The band gap in HSE06 is 2.91 eV, and without phonons nothing is absorbed between the two.", "The transition across r²SCAN+rVV10's least direct gap, at the zone-boundary point k = (0.5, 0, 0), is allowed: its Kane energy 2|p|²/m is 1.86 eV, as a mean over polarisations.", "Some polarisation reaches 1 per μm at 2.94 eV, and at 3.23 eV all of them do, a spread of 0.29 eV. The first polarisation lies at 10° from a and the last at 13° from c, 84° apart.", "Up to 10 eV, the mean ε₂, smoothed by 0.1 eV, has peaks of 2.9 at 3.4 eV, 6.0 at 4.6 eV, 8.0 at 6.0 eV and 7.7 at 7.4 eV.", "Sunlight (AM1.5G) offers 2.4 mA/cm² above the band gap of 2.91 eV, of which a film 500 nm thick on a mirror, with no reflection at its front, absorbs 2.2. With only the radiative loss of a perfect absorber with that gap, a film's efficiency would be 5.2%.", "The remaining notes are on the crystal's structure and ground state.", "Learned potentials relaxed some other structures of this formula and put them higher, and DFT didn't calculate them, so one may still be lower."]}, "run_times": {"this_property": ["HSE06 single point with band energies (28 atoms, 18 k-points, bands at 8 k-points): 47 s on 32 vCPUs (AMD EPYC).", "r²SCAN+rVV10 single point with independent-particle optics (28 atoms, 24 k-points, 305 bands, k·p interpolation between the k-points): 66 s on 16 vCPUs (AMD EPYC).", "r²SCAN+rVV10 single point with independent-particle optics (28 atoms, 24 k-points, 1 k-point for the optics, 49 empty bands): 38 s on 16 vCPUs (AMD EPYC).", "Together these used 53 vCPU-minutes."]}}